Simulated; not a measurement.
{"formula": "CsLiB2Br8", "space_group": "R-3", "property": "Bader charges", "method": {"name": "r²SCAN+rVV10, with Bader's analysis of the density", "program": "our DFT code", "known_error": "In our tests on over 100 crystals, our DFT code's and VASP's mean charges of an element differed by 0.01 e in the median, and by about 0.3 e at most, in perchlorates, where our DFT code's match a calculation with all the electrons."}, "notes": ["A Bader charge is not an oxidation state: in a salt it's usually smaller, and in an alloy it also counts how the atoms share the space.", "Our own script averages the atoms' charges, and gives any maximum of the density on a bond between two like atoms of a non-metal or metalloid to those atoms.", "The remaining notes are on the crystal's structure and ground state.", "The gap of a halide in r²SCAN+rVV10 is typically 25 to 35% too narrow, by our tests."], "values": {"mean_charges_e": {"Cs": 0.85, "Li": 0.92, "B": 1.51, "Br": -0.6}, "mean_basin_volumes_Å3": {"Cs": 35.9, "Li": 4.1, "B": 4.5, "Br": 35.1}}, "structure": {"cell": {"a": 6.397, "c": 27.923}, "sites": [["Cs", "3a", 0, 0, 0], ["Li", "3b", 0, 0, 0.5], ["B", "6c", 0, 0, 0.2483], ["Br", "6c", 0, 0, 0.3206], ["Br", "18f", -0.001, 0.3007, 0.2252]], "relaxed_in": "r²SCAN+rVV10", "starting_structure": "a calculated one from the Alexandria database"}, "ground_state": {"method": "r²SCAN+rVV10", "program": "our DFT code", "energy_above_hull_meV_per_atom": 15, "magnetic_order": "none"}, "run_times": {"this_property": ["Our DFT code, r²SCAN+rVV10 single point with Bader charges (12 atoms, 196 k-points): 19 s on 16 vCPUs (Intel Xeon)."]}}